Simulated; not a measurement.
{"formula": "Li2MgCdAs2", "space_group": "P-4m2", "property": "effective masses", "method": {"name": "r²SCAN without spin–orbit coupling or phonons, as the bare bands' conductivity masses, averaged over each edge's carriers at 300 K", "program": "The DFT code and BoltzTraP2 26.3.1", "known_error": "In our tests against HSE06 with spin–orbit coupling, r²SCAN's mean masses were 8% off for the electrons of 12 semiconductors and 13% off for the holes of nine, which were mostly too light."}, "notes": ["A carrier's mass is the harmonic mean over directions.", "The distance to the next band is the least at one k-point, among the states within 0.1 eV of the edge.", "Spin–orbit coupling splits a degenerate valence top, and can make the holes' density-of-states mass lighter.", "The remaining notes are on the crystal's structure and ground state.", "The gap in r²SCAN is typically 20 to 30% too narrow, by our tests."], "structure": {"cell": {"a": 4.401, "c": 6.208}, "sites": [["Li", "1a", 0, 0, 0], ["Li", "1c", 0.5, 0.5, 0.5], ["Mg", "1b", 0.5, 0.5, 0], ["Cd", "1d", 0, 0, 0.5], ["As", "2g", 0, 0.5, 0.2416]], "relaxed_in": "r²SCAN", "starting_structure": "a calculated one, made by putting other elements into a structure from the Materials Project or the Crystallography Open Database and relaxing it with the learned potential PET-OMat"}, "values": {"electron_mass_mₑ": 0.14, "electron_masses_by_direction_mₑ": {"in the ab plane": 0.13, "along c": 0.19}, "electron_density_of_states_mass_mₑ": 0.14, "effective_density_of_conduction_states_at_300_K_per_cm3": 1.2e+18, "conduction_bottom_at": "Γ", "distance_to_the_next_conduction_band_eV": 0.42, "hole_mass_mₑ": 0.47, "hole_masses_by_direction_mₑ": {"in the ab plane": 0.44, "along c": 0.55}, "hole_density_of_states_mass_mₑ": 1.1, "effective_density_of_valence_states_at_300_K_per_cm3": 2.9e+19, "valence_top_at": "Γ", "distance_to_the_next_valence_band_eV": 0.0}, "ground_state": {"method": "r²SCAN", "program": "dft", "energy_above_hull_meV_per_atom": 2, "magnetic_order": "none"}, "notes_on_the_results": {"notes": ["Two bands meet at the valence top, to within 5 meV."]}, "run_times": {"this_property": ["r²SCAN single point with band energies, 6 runs (6 atoms, 72 k-points): from 13 s to 20 s (both of those: bands at 257 k-points) on 4 vCPUs, summing to 1.7 min.", "BoltzTraP2, band interpolation and Boltzmann transport (6 atoms, 5 bands, 707 irreducible k-points): 35 s on 4 vCPUs (AMD EPYC).", "Together these used 9.1 vCPU-minutes."]}}